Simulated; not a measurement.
{"what": "Modifying a surface, as before an etch: added I, on bare Ir(111)", "coverage": "6 I atoms in the cell, which is 7.9 per nm², or 1/2 for each (1×1) cell of the unreconstructed face", "series": "The coverage changes, through 1, 3, 4, 6 and 9 in the cell.", "method": "Plane-wave PAW DFT in our DFT code, with a smooth cutoff centred on 570 eV, a shifted 4×4 mesh, a dipole correction, and Gaussian smearing of 0.2 eV, extrapolated to zero. Slabs and gases were relaxed in r²SCAN+rVV10. RPBE and rev-vdW-DF2 are single points on the r²SCAN+rVV10 structures and lattice, and of those only rev-vdW-DF2 has dispersion. The cell keeps the untreated lattice, so a modified layer can be strained. Energies have no zero-point, thermal or spin–orbit terms, and none is a barrier. Each slab's energy had a search for lower electronic states, spin-polarised ones included. Each gas is the lowest of a few shapes, in each functional's own lowest spin, which needn't be the measured ground state.", "starting_surface": "Ir₆₀, over 76.4 Å². The slab was cut from the bulk crystal, with 5 atomic layers. The lowest 2 are held at the bulk's places.", "search": "Basin hopping with short anneals, on the learned potentials PET-MAD-XS and PET-MAD-S (1.6), which have no spin, tried 9,603 structures, with the added atoms on the surface, in its bonds and beneath it. From the lowest, 200 more were tried on another learned potential. In at least one round the lowest there didn't count, as part of its layer had come off or stood too high. The lowest structures at a lower coverage (repeated at other sites) and with other added elements were also tried here, first on a learned potential. The surface's own atoms could move, but none was added or lost. A structure didn't count if a molecule had come off, if two like added atoms had bonded, if one lay among the held atoms, or if it stood over 6 Å above the starting top. DFT calculated 20 of them and relaxed 5, with PET-MAD-S choosing the optimiser's steps. DFT ranked them without spin, apart from the few that had a search for lower states, and then tried 4 of the others again with spin. The lowest in this cell needn't be the real surface's form, nor one that it can reach.", "known_errors": "This kind's check against measurements passed for structures, and missed for energies and levels. In r²SCAN+rVV10, 25 bond lengths of adatoms on metals, Si and Ge were off by a mean 1.3% (0.03 Å), and the commonest site was right in all 30 layers, though for I on Ni(100) the lowest structure was a rebuilt one, and not the measured overlayer. It overbound H, O, Cl and I on metals by a mean 12% of the bond to the free atom (0.41 eV in 14 cases, against a mark of 8%), and by 28% in the four with a halogen. On those 14, rev-vdW-DF2 erred by 12% and RPBE by 5%. They take the lowest calculated coverage, which can be below the measured one. In r²SCAN+rVV10, eight changes of a work function, ionisation energy or electron affinity were off by a mean 38% (0.51 eV, against a mark of 25%), and 11 of 12 measured signs were right. The largest error was 87% (2.6 eV), for O on diamond, where the search found a rebuilt layer that the real surface needn't have. Against nine measured enthalpies of reactions among main-group gases, the bare electronic energies were off by a mean 2% (0.16 eV) in r²SCAN+rVV10, 8% in RPBE, 5% in rev-vdW-DF2 and 2% in HSE06. Against four of tungsten's fluorides, which also lack spin–orbit coupling, r²SCAN+rVV10 overbound by a mean 7% (0.9 eV). Removal energies haven't been checked against measurements, and aren't etch rates. They can jump by several eV between coverages, with how well the hole heals. Of about 1,600 whose remaining atoms another calculation also reached, a fifth were over 10% lower with the rest in its lowest known form. RPBE's removal energies can be far below the others'. In one test each on Si, TiN and HfO₂, relaxing the slabs in RPBE at its own volume raised them by 1, 5 and 19% (up to 0.65 eV), which closed under a fifth of that difference. A second search, twice as hard and from another seed, ended over 0.05 eV a cell above or below the first in 3 of 78 plain overlayers, and in 33 of 76 rebuilt layers. Those 33 differed by a median 3% of the mean reaction energy (0.04 eV), and four by over 10%. On the same structures and one k-point, VASP differed from our DFT code by a mean 0.7% in both 173 reaction energies (0.01 eV) and 100 removal energies (0.03 eV).", "lowest_structure_in_r²SCAN+rVV10": "The added atoms lie on the surface, and break none of its back bonds. Of the added I, 3 pairs lie only 3.16 to 3.30 Å apart, against 2.67 in I₂(g). That is beyond our limit for a bond, and they may be partly bonded or only crowded.", "reaction_energies_eV (negative is downhill)": [{"reaction": "1/2 I₂(g) → I(surface)", "mean_from_the_starting_surface": {"r²SCAN+rVV10": -1.5, "RPBE": -0.58, "rev-vdW-DF2": -1.29}, "methods_on_its_sign": "they agree", "mean_from_4_to_6_in_the_cell": {"r²SCAN+rVV10": -0.24, "RPBE": 0.58, "rev-vdW-DF2": -0.21}}, {"reaction": "I(g) → I(surface)", "mean_from_the_starting_surface": {"r²SCAN+rVV10": -2.55, "RPBE": -1.57, "rev-vdW-DF2": -2.41}, "methods_on_its_sign": "they agree"}, {"reaction": "HI(g) → I(surface) + 1/2 H₂(g)", "mean_from_the_starting_surface": {"r²SCAN+rVV10": -1.45, "RPBE": -0.54, "rev-vdW-DF2": -1.28}, "methods_on_its_sign": "they agree"}], "taking_off_an_atom": {"about": "The energy to take one atom of the surface into the gas, alone or with ligands from within 5 Å. PET-MAD-S ranked up to 12 unlike atoms that have enough within that reach, mostly with only their own and the nearest others, and DFT relaxed what the easiest of those left behind. That had no further search, so each value is an upper bound on its reaction's energy in this cell. A lone atom was taken from a modified site. Bonds and moves are net changes, since a like atom can drop into the hole. Only these products were tried.", "from_this_surface": [{"leaves_as": "IrI(g)", "its_unpaired_electrons_in_r²SCAN+rVV10": 2, "energy_eV": {"r²SCAN+rVV10": 6.35, "RPBE": 4.38, "rev-vdW-DF2": 6.36}, "methods_on_the_sign": "they agree", "bonds_cut": {"Ir–Ir": 9, "Ir–I": 2}, "net_bonds_gained_by_the_rest": {"Ir–I": 1}, "its_ligands": "It had 1 of its 1 ligand, but by the net change it left 1 of those behind, and took 1 from other atoms.", "atoms_tried": 6, "largest_move_of_the_rest_Å": 1.33}, {"leaves_as": "IrI₃(g)", "its_unpaired_electrons_in_r²SCAN+rVV10": 2, "energy_eV": {"r²SCAN+rVV10": 5.74, "RPBE": 2.27, "rev-vdW-DF2": 5.34}, "methods_on_the_sign": "they agree", "bonds_cut": {"Ir–Ir": 9, "Ir–I": 4}, "net_bonds_gained_by_the_rest": {"Ir–I": 1}, "its_ligands": "It had 1 of its 3 ligands, and took 2 from other atoms.", "atoms_tried": 7, "largest_move_of_the_rest_Å": 1.97, "with_the_rest_in_its_lowest_known_form": {"about": "Another calculation reached a lower structure of the remaining atoms, by taking Ir off the surface with added I (3 in the cell). Getting there from this one may take several hops, which weren't calculated.", "energy_eV": {"r²SCAN+rVV10": 5.44, "RPBE": 2.03, "rev-vdW-DF2": 5.09}}}], "from_the_starting_surface": [{"leaves_as": "Ir(g)", "its_unpaired_electrons_in_r²SCAN+rVV10": 3, "energy_eV": {"r²SCAN+rVV10": 9.39, "RPBE": 8.04, "rev-vdW-DF2": 9.35}, "methods_on_the_sign": "they agree", "bonds_cut": {"Ir–Ir": 9}, "atoms_tried": 1, "largest_move_of_the_rest_Å": 0.05}]}, "the_modified_layer": {"about": "All in r²SCAN+rVV10, as means over each group. For the surface's own atoms, two numbers are the values before and after the modification. Bonds are judged by distance. A back bond joins two of the starting surface's atoms, other than H and terminal groups, and counts as broken once it's 25% longer or another atom has gone into it. ICOHP (more negative for a stronger covalent bond, and not a bond energy) and the bond order ICOBI come from our DFT code's own, still provisional projection, and compare only between bonds of the same elements. Bader's charges are left out where their basins are in doubt. Löwdin's depend on the projection, and show only trends.", "added_atoms": [{"atoms": "3 I, bonded to 1 Ir", "height_over_those_Å": 2.68, "Bader_charge_e": -0.18, "Löwdin_charge_e": -0.15, "I–Ir": {"length_Å": 2.716, "range_Å": [2.68, 2.74], "ICOHP_eV": -2.22, "ICOBI": 0.45}}, {"atoms": "2 I, bonded to 3 Ir, in an fcc hollow", "height_over_those_Å": 2.16, "Bader_charge_e": 0.1, "Löwdin_charge_e": 0.21, "I–Ir": {"length_Å": 2.684, "range_Å": [2.64, 2.73], "ICOHP_eV": -1.89, "ICOBI": 0.33}}, {"atoms": "1 I, bonded to 3 Ir, in an hcp hollow", "height_over_those_Å": 2.19, "Bader_charge_e": 0.11, "Löwdin_charge_e": 0.22, "I–Ir": {"length_Å": 2.696, "range_Å": [2.62, 2.73], "ICOHP_eV": -1.82, "ICOBI": 0.32}}], "lowest_and_highest_added_atom_over_the_starting_top_Å": [2.14, 2.83], "mean_distance_to_the_nearest_like_added_atom_Å": {"I": 3.25}, "the_surface's_atoms": [{"atoms": "12 Ir, bonded to 1 I of the added atoms", "rise_Å": 0.02, "Bader_charge_e": [-0.07, -0.02], "change_of_Löwdin_charge_e": 0.02, "back_bonds_an_atom": {"before": 9.0, "kept": 9.0}, "kept_back_bonds": {"to": "Ir", "length_Å": [2.699, 2.703], "ICOHP_eV": [-1.53, -1.48], "ICOBI": [0.277, 0.251]}}], "broken_back_bonds_in_the_cell": 0}, "levels_eV": {"work_function_before_and_after": {"r²SCAN+rVV10": [5.65, 4.57], "RPBE": [5.36, 4.27], "rev-vdW-DF2": [5.77, 4.57]}, "its_change": {"r²SCAN+rVV10": -1.08, "RPBE": -1.09, "rev-vdW-DF2": -1.2}}, "other_structures": {"others_that_r²SCAN+rVV10_relaxed_to_within_0.01_to_0.2_eV_a_cell": 1, "some_with_other_sites_or_bonds (which needn't be the next lowest)": [{"r²SCAN+rVV10_energy_above_this_one_eV_a_cell": 0.57, "added_atoms": "4 I bonded to 2 Ir; 1 I bonded to 1 Ir; 1 I bonded to 3 Ir. Broken bonds of the surface's own: 9. New ones: 1."}]}, "structure": {"about": "Relaxed in r²SCAN+rVV10, in Cartesian Å, and without its 36 deepest atoms.", "cell": [[9.391, 0.0, 0.0], [-4.695, 8.133, 0.0], [0.0, 0.0, 28.0]], "added": ["I -0.67 3.89 13.62", "I -0.73 7.36 13.61", "I 5.73 5.67 13.60", "I 0.87 1.21 12.96", "I 2.46 6.84 12.94", "I 4.59 2.64 12.94"], "others": ["Ir -0.78 4.06 10.95", "Ir 6.23 5.44 10.93", "Ir -0.78 6.81 10.93", "Ir 6.29 2.71 10.80", "Ir 1.55 5.40 10.80", "Ir 1.56 2.71 10.78", "Ir -0.78 1.36 10.78", "Ir 3.89 4.07 10.77", "Ir 6.27 0.02 10.77", "Ir -3.12 8.12 10.75", "Ir 3.91 1.34 10.74", "Ir 3.93 6.78 10.74", "Ir -1.57 5.43 8.72", "Ir -1.57 2.73 8.67", "Ir 0.78 4.08 8.66", "Ir 0.77 6.77 8.63", "Ir 5.49 4.08 8.63", "Ir -3.90 6.77 8.63", "Ir -1.56 8.12 8.63", "Ir 3.13 5.41 8.62", "Ir 5.48 1.35 8.62", "Ir 7.83 0.01 8.60", "Ir 3.12 2.71 8.60", "Ir 0.78 1.36 8.58"]}, "run_times": ["r²SCAN+rVV10 relaxation of the starting surface in our DFT code, with other functionals' single points (60 atoms): 1,848 s on 16 vCPUs (AMD EPYC).", "r²SCAN+rVV10 relaxations of a gas in our DFT code, with other functionals' single points, 7 runs (1 to 4 atoms): 29 to 2,620 s each on 8 vCPUs (AMD EPYC, Intel Xeon).", "relaxations with the treatment undone, on the learned potential PET-MAD-S (1.6): 31 s on 32 vCPUs (Intel Xeon).", "r²SCAN+rVV10 relaxations of the surfaces that products leave behind, in our DFT code, with other functionals' single points, 3 runs (59 to 64 atoms): 1,747 to 6,299 s each on 32 vCPUs (AMD EPYC 9755, Intel Xeon).", "basin hopping on the learned potentials PET-MAD-XS and PET-MAD-S (1.6), 2 runs (66 atoms): 736 to 872 s each on 16 vCPUs (Intel Xeon).", "random changes to structures, with no calculation: 8 s on 4 vCPUs (AMD EPYC).", "relaxations with a learned potential, and not DFT, 3 runs (66 atoms): 1 to 16 s each on one shared H100.", "r²SCAN+rVV10 relaxations of a coverage's candidates in our DFT code, with other functionals' single points, 2 runs (66 atoms): 2,179 to 3,966 s each on 32 vCPUs (AMD EPYC)."]}